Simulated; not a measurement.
{"step": "CH2C(O)CHCHCHC* + O* → CH2C(O)CCHCHC* + OH*", "face": "Rh(211)", "about": "Part of a network of reactions for the thermal atomic layer deposition of Rh on itself. The slab was cut from the crystal at rev-vdW-DF2's lattice (a = 3.811 Å), and is 8.4 Å thick, with its lowest 50% of atoms held. It has (111) terraces three atoms wide, between (100) steps. In rev-vdW-DF2's tests of this slab with Cl, CO and an adatom, a finer k-mesh than the energies' moved an energy of adsorption by up to 0.02 eV (1.3%), a wider cell (where the site was the same) by 0.006 eV (0.4%), and more held layers by 0.03 eV (1.7%), where the percentages are of those energies' mean size. The clean slab has no moment in rev-vdW-DF2, but r²SCAN+rVV10 has a magnetic state that is 2 meV an atom lower, which isn't used.", "method": "Plane-wave PAW DFT in our DFT code. rev-vdW-DF2 made the structures and vibrations, from starts that learned potentials proposed, and r²SCAN+rVV10, optB88-vdW and RPBE are single points on those structures. optB88-vdW is close kin to rev-vdW-DF2, so their agreement shows little, and RPBE has no dispersion, so it binds large fragments too weakly. A star marks what is adsorbed. Each fragment is alone in its cell on a clean face, where a film that grows is crowded and rough. Energies are electronic, with no zero-point energy unless they say so. The slab is Rh72, with its lowest 36 atoms held, in a cell of 1.07 nm² by 25 Å, with a dipole correction. Its k-mesh is 2×2 shifted for structures and 3×3 for energies, which are extrapolated from a Gaussian smearing of 0.2 eV. Each energy had a search for lower electronic states. rev-vdW-DF2's also tested for a magnet, and the other methods have spin only where it found one. Wavenumbers are with the slab held still, so by the reduced mass the stretch of a bond to one of its atoms is too low, by up to about half where that atom is much the lighter. Reactants and products are each at their lowest found, and apart, from runs that aren't among those timed here. Atoms count as bonded within 1.22 times the sum of their covalent radii plus 0.1 Å, and hollows of different stacking aren't told apart.", "search": "The learned potential PET-MAD began 18 scans and 40 guesses with the bonds half made, and refined the lowest, which it also tried at 24 other places. Another learned potential climbed from 32 copies of the lowest tops. DFT tried 2 of the lowest paths, and a lower one may exist. Moves between sites and conformers are taken to be faster than the step. One calculator jumped between all these structures, which is the likely cause of any warning on its trajectory's energy.", "known_errors": ["Against 15 barriers of small molecules on Ru, Rh, Ir and NiAl, derived from measurements (three are those of functionals that match molecular beams, one of them RPBE), the mean absolute error was 0.41 eV (46% of the mean size) in rev-vdW-DF2, 0.50 (55%) in r²SCAN+rVV10, 0.35 (39%) in optB88-vdW and 0.16 (18%) in RPBE. On average rev-vdW-DF2 put the 7 from the gas 0.56 eV (77%) too low, the 5 splittings on the surface 0.29 eV (31%) too low and the 3 recombinations 0.28 eV (22%) too high. In rev-vdW-DF2, 29 differences between them of over 0.2 eV (0.87 on average) were 58% off, and 86% had the right sign. So rev-vdW-DF2 missed our pass mark (0.2 eV and 25%, with differences under 50% off and 85% right in sign). RPBE met it. Trends between faces are barely tested. No measured case had a halogen, a precursor or a large ligand, or was on Mo or a silicide.", "A random 162 steps were searched again on PET-MAD alone, about three times as hard and from another seed. In rev-vdW-DF2 its top was over 0.1 eV lower (about 14% of a typical barrier) in 24, and that much higher in 11. Only 10 of the lower ones were converged saddles that lead to the products, and those were at most 0.5 eV lower.", "As a test of the program alone, VASP made r²SCAN+rVV10 single points on the same structures for 1099 steps of smaller fragments without spin. Its barriers differed from our DFT code's by a mean 0.004 eV (0.6% of their mean size), and by at most 0.03."], "outcome": "The top is a saddle that was converged on DFT's forces, with a negative curvature along its mode. DFT relaxations from its two sides gave the structures before and after it. Those could stop at 0.05 eV/Å, so either may be a shelf and no true minimum.", "top_above_the_reactants_eV": {"rev-vdW-DF2": 1.12, "r²SCAN+rVV10": 1.14, "optB88-vdW": 1.16, "RPBE": 1.38, "range": "0.26 eV, 22% of their mean size (0.04 eV without RPBE)"}, "reaction_energy_eV": {"rev-vdW-DF2": -0.33, "r²SCAN+rVV10": -0.41, "optB88-vdW": -0.34, "RPBE": -0.17, "range": "0.24 eV, 77% of their mean size (0.08 eV without RPBE)", "signs": "agree"}, "rates": {"about": "By transition-state theory, at kT/h over the highest in free energy of the top and the two sides, with no tunnelling, diffusion or count of equivalent paths. Where two fragments meet, a constant is per site, and is to be multiplied by both coverages. The adsorbate's atoms vibrate harmonically on a rigid slab, with imaginary modes and those under 50 cm⁻¹ raised to that, which understates the entropy of what is loosely bound.", "°C": [200, 300, 400], "forward": {"rev-vdW-DF2_zero_point_change_to_the_top_eV": -0.15, "rev-vdW-DF2_prefactor_over_the_top_at_300_°C_per_s": "4.8e+12", "log10_rate_constant_per_s": {"rev-vdW-DF2": [2.3, 4.1, 5.4], "r²SCAN+rVV10": [2.1, 4.0, 5.3], "optB88-vdW": [1.8, 3.8, 5.1], "RPBE": [-0.4, 1.9, 3.5], "range": [2.7, 2.2, 1.9], "range_without_RPBE": [0.5, 0.3, 0.3]}}, "backward": {"rev-vdW-DF2_zero_point_change_to_the_top_eV": -0.13, "rev-vdW-DF2_prefactor_over_the_top_at_300_°C_per_s": "3.0e+12", "log10_rate_constant_per_s": {"rev-vdW-DF2": [-1.6, 0.9, 2.6], "r²SCAN+rVV10": [-2.6, 0.0, 1.9], "optB88-vdW": [-2.1, 0.4, 2.2], "RPBE": [-2.6, 0.0, 1.9], "range": [1.0, 0.9, 0.7], "range_without_RPBE": [1.0, 0.9, 0.7]}}}, "in_rev-vdW-DF2": {"apart": {"CH2C(O)CHCHCHC*": "C to 4 Rh; C to 1 Rh (×5); O to 1 Rh", "O*": "O to 2 Rh", "CH2C(O)CCHCHC*": "C to 3 Rh; C to 1 Rh (×3); C to 2 Rh; O to 1 Rh", "OH*": "O to 2 Rh"}, "along_the_path": {"before": {"eV_against_the_top_on_the_structures_mesh": -0.91, "parting_C6–H7_Å": 1.09, "forming_H7–O13_Å": 2.26, "bonded": "C to 4 Rh; C to 1 Rh (×5); O to 1 Rh; O to 2 Rh"}, "top": {"eV_against_the_top_on_the_structures_mesh": 0.0, "parting_C6–H7_Å": 1.58, "forming_H7–O13_Å": 1.09, "bonded": "C to 4 Rh; C to 1 Rh (×5); O to 1 Rh; O to 2 Rh"}, "after": {"eV_against_the_top_on_the_structures_mesh": -0.29, "parting_C6–H7_Å": 2.5, "forming_H7–O13_Å": 0.98, "bonded": "C to 4 Rh; C to 1 Rh (×4); O to 1 Rh; O to 2 Rh"}}, "at_the_top": {"bonds_to_the_slab_Å": {"C1–Rh(s)": [2.12, 2.13, 2.13, 2.13], "C2–Rh(s)": [2.2], "C4–Rh(s)": [2.33], "C6–Rh(s)": [2.04], "C8–Rh(s)": [2.35], "C9–Rh(s)": [2.13], "O12–Rh(s)": [2.08], "O13–Rh(s)": [1.98, 2.04]}, "own_bonds_Å": {"C1–C2": 1.47, "C2–C4": 1.44, "C4–C6": 1.45, "C6–C8": 1.47, "C8–C9": 1.47, "C8–O12": 1.32}, "bader_charge_e": -1.49, "bader_charges_e": {"C1": -0.37, "C2": -0.06, "C4": -0.06, "C6": -0.25, "C8": 0.65, "C9": -0.14, "O12": -1.02, "O13": -0.9}, "work_function_eV": {"clean": 5.15, "with_it": 4.93}, "d_band_centre_of_the_bonded_atoms_when_clean_eV": -1.75, "largest_move_of_a_slab_atom_Å": 0.25, "wavenumbers_cm-1": "435i 116 135 179 262 298 313 332 344 365 369 387 443 471 490 510 603 637 664 787 805 884 912 953 971 1030 1059 1104 1156 1195 1225 1309 1332 1381 1413 2938 2985 3014 3022", "structure_Å": "C1 0.00 0.00 0.18; C2 0.75 0.86 1.10; H3 1.51 0.36 1.71; C4 0.42 2.21 1.47; H5 0.99 2.61 2.31; C6 -0.79 2.90 1.07; H7 -2.00 1.89 1.20; C8 -1.19 4.27 1.44; C9 -0.25 5.29 1.91; H10 -0.72 6.06 2.55; H11 0.71 4.92 2.31; O12 -2.45 4.63 1.29; O13 -2.72 1.08 1.31; Rh(s) -0.73 1.21 -1.42; Rh(s) 1.35 -0.47 -1.39; Rh(s) -2.08 -0.44 0.12; Rh(s) -0.07 -2.12 0.03; Rh(s) 1.69 2.08 -0.48; Rh(s) -0.38 3.79 -0.72; Rh(s) -0.03 6.31 0.05; Rh(s) -2.50 5.48 -0.60; Rh(s) -4.25 1.23 0.06"}}, "run_times": ["a search for a fragment's poses with the learned potential PET-MAD (84 atoms): 574 s on 16 vCPUs (AMD EPYC).", "a search for a step's saddles with the learned potential PET-MAD (85 atoms): 1,238 s on 16 vCPUs (AMD EPYC).", "rev-vdW-DF2 search for a saddle and its ends in our DFT code, with the learned potential PET-MAD choosing the steps (85 atoms): 1,256 s on 16 vCPUs (Intel Xeon).", "rev-vdW-DF2 relaxation of a slab in our DFT code (72 atoms): 34 s on 16 vCPUs (AMD EPYC).", "rev-vdW-DF2 single point on a slab in our DFT code, with a search for lower electronic states, 3 runs (72 to 85 atoms): 25 to 1,098 s each on 16 vCPUs (AMD EPYC, Intel Xeon).", "r²SCAN+rVV10 single point on a slab in our DFT code, with a search for lower electronic states, 2 runs (72 to 85 atoms): 122 to 201 s each on 16 vCPUs (AMD EPYC).", "optB88-vdW single point on a slab in our DFT code, with a search for lower electronic states, 2 runs (72 to 85 atoms): 38 to 84 s each on 16 vCPUs (AMD EPYC, Intel Xeon).", "RPBE single point on a slab in our DFT code, with a search for lower electronic states, 2 runs (72 to 85 atoms): 29 to 47 s each on 16 vCPUs (AMD EPYC).", "searches for saddles and their ends with a learned potential, and not DFT (85 atoms): 51 s on one shared H100.", "rev-vdW-DF2 force constants of an adsorbate by finite differences in our DFT code, 3 runs (85 atoms): 423 to 1,315 s each on 16 vCPUs (AMD EPYC, Intel Xeon)."]}